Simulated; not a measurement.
{"formula": "C10H10Br6N2O2U", "space_group": "P-1", "property": "Bader charges", "method": {"name": "r²SCAN+rVV10, with Bader's analysis of the density", "program": "our DFT code", "known_error": "In our tests on over 100 crystals, our DFT code's and VASP's mean charges of an element differed by 0.01 e in the median, and by about 0.3 e at most, in perchlorates, where our DFT code's match a calculation with all the electrons."}, "notes": ["Sites are numbered by element in the order of the structure's list, and are given only where an element's atoms differ by 0.05 e or more.", "A Bader charge is not an oxidation state: in a salt it's usually smaller, and in an alloy it also counts how the atoms share the space.", "Our own script averages the atoms' charges, and gives any maximum of the density on a bond between two like atoms of a non-metal or metalloid to those atoms.", "The values leave out spin–orbit coupling.", "The remaining notes are on the crystal's structure and ground state.", "In a crystal of molecules, the gap in r²SCAN+rVV10 was typically 35 to 45% narrower than by G₀W₀ in our tests.", "With spin–orbit coupling a gap in r²SCAN+rVV10 is usually too narrow, so it needn't be nearer the real one than the gap without."], "structure": {"cell": {"a": 7.086, "b": 7.99, "c": 9.318, "alpha": 90.46, "beta": 105.55, "gamma": 107.79}, "sites": [["N", "2i", 0.454, 0.2464, 0.7884], ["H", "2i", 0.124, 0.2476, 0.4581], ["H", "2i", 0.2516, 0.0413, 0.6333], ["H", "2i", 0.341, 0.5443, 0.0603], ["H", "2i", 0.4528, 0.3199, 0.2195], ["H", "2i", 0.498, 0.8409, 0.1429], ["U", "1a", 0, 0, 0], ["C", "2i", 0.2388, 0.2979, 0.5646], ["C", "2i", 0.3075, 0.1832, 0.6584], ["C", "2i", 0.3257, 0.478, 0.6092], ["C", "2i", 0.4599, 0.5805, 0.1664], ["C", "2i", 0.4771, 0.5405, 0.7451], ["O", "2i", 0.1855, 0.2038, 0.9889], ["Br", "2i", 0.2195, 0.816, 0.8809], ["Br", "2i", 0.2372, 0.9864, 0.2917], ["Br", "2i", 0.2479, 0.6411, 0.4821]], "relaxed_in": "r²SCAN+rVV10", "starting_structure": "a measured one from the Crystallography Open Database"}, "values": {"mean_charges_e": {"N": -1.34, "H": 0.22, "U": 2.77, "C": 0.21, "O": -0.94, "Br": -0.42}, "charges_of_unlike_sites_e": {"H1": 0.13, "H2": 0.15, "H3": 0.16, "H4": 0.16, "H5": 0.5, "C1": 0.07, "C2": 0.51, "C3": -0.09, "C4": 0.49, "C5": 0.07, "Br1": -0.65, "Br2": -0.62, "Br3": 0.01}, "mean_basin_volumes_Å3": {"N": 12.5, "H": 5.3, "U": 16.9, "C": 10.5, "O": 17.7, "Br": 37.8}}, "ground_state": {"method": "r²SCAN+rVV10", "program": "our DFT code", "energy_above_hull_meV_per_atom": 193, "magnetic_order": "none"}, "notes_on_the_results": {"notes": ["The basins leave out 4% of the cell, where the density is under 0.001 electrons per bohr³."]}, "run_times": {"this_property": ["Our DFT code, r²SCAN+rVV10 single point with Bader charges (31 atoms, 90 k-points): 34 s on 16 vCPUs (AMD EPYC)."]}}